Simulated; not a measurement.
{"formula": "Na2NiMnO4", "space_group": "P2/m", "property": "electric field gradients and quadrupole couplings", "method": {"name": "r²SCAN+U (U = 2.4 eV on Ni and 1.7 eV on Mn)", "program": "our DFT code", "known_error": "In our tests on 74 crystals, none a known magnet or with a U, 83 quadrupole couplings lay typically 10% from the measured ones, but small ones can be far off, and in four salts with nearly degenerate d orbitals Fe's Mössbauer splittings were mostly 1.6 to 3 times too large."}, "notes": ["The gradients are for atoms at rest. Vzz is the tensor's principal value of largest size. A coupling is the size of eQVzz/h, for the isotope's tabulated quadrupole moment Q (Stone, IAEA, INDC(NDS)-0833, 2021). A site's number counts its element's sites in the structure's order.", "The gradient at Ni is less sure than the known error says. In our repeats of gradients over 0.3 × 10²¹ V/m² that passed our other checks, our DFT code's and VASP's sizes differed by over a quarter at 17 of 48 sites of Ni and 12 of 44 of Ir, against 4% of all others.", "The gradients are those of the magnetic state, whose order, uneven filling of the orbitals or slight distortion can give a site a gradient or an asymmetry that the structure's symmetry forbids. Where it makes a site's atoms differ, the largest is given. An NQR line leaves out the hyperfine field of that order, which would split it.", "The remaining notes are on the crystal's structure and ground state.", "In our tests on oxides, the gap in r²SCAN with a U missed measured ones by 0.5 eV on average, and was about as often too wide as too narrow.", "r²SCAN+U can choose the wrong magnetic order, or give one to a crystal that really has none."], "caution": "The crystal's structure or ground state is in some doubt; see the notes after the results.", "values": {"sites": {"Na1": {"Vzz_1e21_V_per_m2": -0.99, "asymmetry": 0.38, "Vzz_axis": "at 45° to its shortest bond (to O)", "isotope": "23Na", "quadrupole_coupling_size_MHz": 2.49, "highest_NQR_line_MHz": 1.28}, "Na2": {"Vzz_1e21_V_per_m2": -1.74, "asymmetry": 0.31, "Vzz_axis": "at 45° to its shortest bond (to O)", "isotope": "23Na", "quadrupole_coupling_size_MHz": 4.37, "highest_NQR_line_MHz": 2.22}, "Ni": {"Vzz_1e21_V_per_m2": 4.78, "asymmetry": 0.08, "isotope": "61Ni", "quadrupole_coupling_size_MHz": 18.7, "highest_NQR_line_MHz": 9.37}, "Mn": {"Vzz_1e21_V_per_m2": -6.08, "asymmetry": 0.38, "isotope": "55Mn", "quadrupole_coupling_size_MHz": 48.5, "highest_NQR_line_MHz": 14.2}, "O1": {"Vzz_1e21_V_per_m2": 5.65, "asymmetry": 0.01, "isotope": "17O", "quadrupole_coupling_size_MHz": 3.5, "highest_NQR_line_MHz": 1.05}, "O2": {"Vzz_1e21_V_per_m2": -6.46, "asymmetry": 0.46, "isotope": "17O", "quadrupole_coupling_size_MHz": 4.0, "highest_NQR_line_MHz": 1.16}}}, "structure": {"cell": {"a": 5.196, "b": 2.951, "c": 5.518, "beta": 108.16}, "sites": [["Na", "1a", 0, 0, 0], ["Na", "1e", 0.5, 0.5, 0], ["Ni", "1f", 0, 0.5, 0.5], ["Mn", "1g", 0.5, 0, 0.5], ["O", "2m", 0.2557, 0, 0.6964], ["O", "2n", 0.2877, 0.5, 0.3021]], "relaxed_in": "r²SCAN+U (U = 2.4 eV on Ni and 1.7 eV on Mn)", "starting_structure": "a guess, made by putting other elements into another crystal's structure, and relaxing or resizing it with learned potentials"}, "ground_state": {"method": "r²SCAN+U", "program": "our DFT code", "energy_above_hull_meV_per_atom": 20, "magnetic_order": "ferrimagnetic", "kind_of_order_is_decided_in_this_method": false}, "notes_on_the_results": {"notes": ["The remaining notes are on the crystal's structure and ground state.", "The crystal lies 20 meV per atom above another structure of this formula, one from our own calculations in space group P2/c.", "The magnetic order is undecided, since the lowest states are too close to rank with confidence.", "The gap depends on the order: in r²SCAN+U and on the same k-points, another state, with opposed spins and no net moment, has a gap that is 0.16 eV wider."]}, "run_times": {"this_property": ["Our DFT code, r²SCAN+U single point with electric field gradients (8 atoms, 480 k-points, spin-polarised): 8 s on 16 vCPUs (AMD EPYC)."]}}